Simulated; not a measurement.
{"formula": "NaCaBeCl5", "space_group": "C2/c", "property": "orbital make-up of the electronic states", "method": {"name": "r²SCAN+rVV10, with Löwdin's projections of the states", "program": "our DFT code", "known_error": "In our tests on 61 crystals, our DFT code and VASP agreed within 0.05 eV on a centre and 1 point on a share nine times in ten, but another choice of orbitals often changes a share by 10 to 60% of itself, and typically moves a centre by 0.1 eV, or by 0.3 for an early metal's d and 0.7 for a metal's p."}, "notes": ["Our DFT code projects the states on free atoms' orbitals, made orthogonal by Löwdin's method, and our own script averages over energy, so counts and shares are approximate.", "A shell's centre is the mean energy of the middle 80% of its filled states, over all its element's atoms, and its marks are the means around their 10% and 90% points. Its count includes its share of the bonds, so a formally empty shell has one too.", "Energies are from the valence-band top, and states are counted down to −17 eV. A shell may have gaps between its marks, so its centre is a mean and needn't be a level. Weight in a distant band can pull a mark far out, and the centre too.", "The shares of the highest filled and the lowest empty state are means over any states that are degenerate with them. Those within 0.3 eV can differ, since a flatter band nearby can outweigh that state.", "The empty d shell of Ca is projected on for the shares, and not for the counts.", "The d shell of Ca is wide enough to take in part of the neighbours' states, so its weight in the filled states can be too high.", "The remaining notes are on the crystal's structure and ground state.", "The gap of a halide in r²SCAN+rVV10 is typically 25 to 35% too narrow, by our tests."], "caution": "Some of these results are doubtful; see the notes after them.", "values": {"filled_shells": {"Cl 3p": {"electrons_per_atom": 5.6, "centre_eV": -1.37, "lower_mark_eV": -3.0, "upper_mark_eV": -0.4}}, "shares_within_0.3_eV_of_the_valence_band_top_percent": {"Cl 3p": 97, "Ca 3d": 2, "the rest": 1}, "shares_within_0.3_eV_of_the_conduction_band_bottom_percent": {"Ca 3d": 20, "Cl 3p": 2, "the rest": 79}, "shares_of_the_highest_filled_state_percent": {"Cl 3p": 99, "the rest": 1}, "shares_of_the_lowest_empty_state_percent": {"Ca 3d": 4, "the rest": 95}}, "structure": {"cell": {"a": 8.467, "b": 10.822, "c": 9.377, "beta": 113.74}, "sites": [["Na", "4e", 0, 0.3566, 0.25], ["Ca", "4a", 0, 0, 0], ["Be", "4e", 0, 0.6807, 0.25], ["Cl", "4e", 0, 0.1094, 0.25], ["Cl", "8f", 0.1343, 0.2131, 0.6594], ["Cl", "8f", 0.1589, 0.432, 0.9242]], "relaxed_in": "r²SCAN+rVV10", "starting_structure": "a calculated one from the Alexandria database"}, "ground_state": {"method": "r²SCAN+rVV10", "program": "our DFT code", "energy_above_hull_meV_per_atom": 39, "magnetic_order": "none"}, "notes_on_the_results": {"notes": ["The rest of the states lies in shells that aren't named, such as most elements' outer s, or in no orbital, as between the atoms. At the conduction-band bottom it is so large that the named shells are a poor description. Most metals' empty p shells aren't projected on, so their neighbours' counts and shares take in part of that weight."]}, "run_times": {"this_property": ["Our DFT code, r²SCAN+rVV10 single point with density of states, 2 runs (16 atoms, 48 k-points, 567-point k-mesh for the density of states): 33 to 68 s each on 16 vCPUs (Intel Xeon).", "Of these, the runs added for the analysis of the shells (methods run: r²SCAN+rVV10) used 8.8 vCPU-minutes.", "Of these, the runs added for the analysis of the band edges (methods run: r²SCAN+rVV10) used 18 vCPU-minutes.", "A calculation may also rest on runs that weren't added for it."]}}